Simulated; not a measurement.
{"formula": "HfZr5", "space_group": "Cmmm", "property": "optical response and colour of a metal", "method": {"name": "r²SCAN", "program": "dft", "known_error": "In our tests on 21 metals, its reflectance near 633 nm missed the measured one by 4 percentage points in the median, but by 19 to 28 in copper, TiN and AuAl₂, and in an earlier test by 38 in VN."}, "notes": ["The spectrum is that of independent particles, without local fields or spin–orbit coupling. The free electrons' damping isn't calculated, but taken as 0.1 eV. The transitions between bands are smeared by 0.1 eV, and their lifetimes, which would smooth peaks and dips, are left out.", "A reflectance is a flat surface's at normal incidence, and the colour is that of its mirror reflection in daylight. They and ε are means over polarisations. The film is free-standing and has that mean ε, and the sunlight is AM1.5G. The sphere is far smaller than the wavelength, and a value for a range is a mean over photon energy.", "The lowest plasmon is taken as the first energy at which ε₁ rises through zero with an ε₂ under 2, or under 5 if that zero is sharp. The strongest peak of energy loss can lie far higher. Over 8 eV ε₁ often grazes zero, so the plasmon can be many eV wide, and another zero could have counted. Its energy hasn't been tested against measurement."], "values": {"unscreened_plasma_energy_of_free_electrons_eV": 5.82, "least_unscreened_plasma_energy_over_polarisations_eV": 5.49, "polarisation_of_plasmon_and_onset": "none, as they are those of the mean ε", "lowest_plasmon_eV": 8.16, "interband_onset_eV": null, "reflectance_percent": {"450 nm": 51, "550 nm": 53, "633 nm": 58, "650 nm": 59}, "permittivity_at_633_nm": {"ε1": -5.2, "ε2": 17}, "interband_ε2": {"0.5 eV": 24, "0.75 eV": 31, "1 eV": 30, "1.25 eV": 28, "1.5 eV": 26, "2 eV": 17, "3 eV": 16, "5 eV": 7.4}, "plasmonic_quality_−ε1/ε2_at_633_nm": 0.3, "colour_CIELAB": {"L*": 79, "a*": 2, "b*": 3, "C*": 3}, "sunlight_absorbed_by_an_opaque_piece_percent": 36, "daylight_through_a_10_nm_film_percent": 26, "width_of_hyperbolic_range_eV": 0.0, "absorption_of_a_small_sphere_in_water_um2_per_um3": {"400 to 700 nm": 16, "700 to 1350 nm": 4.9}, "mean_interband_ε2_from_800_to_2500_nm": 29}, "structure": {"cell": {"a": 4.526, "b": 13.575, "c": 4.524}, "sites": [["Hf", "2a", 0, 0, 0], ["Zr", "2c", 0.5, 0, 0.5], ["Zr", "4i", 0, 0.335, 0], ["Zr", "4j", 0, 0.165, 0.5]], "relaxed_in": "r²SCAN", "starting_structure": "a calculated one from the Alexandria database"}, "ground_state": {"method": "r²SCAN", "program": "dft", "energy_above_hull_meV_per_atom": 87, "magnetic_order": "none"}, "notes_on_the_results": {"notes": ["The free electrons' plasma energy is 5.82 eV (6.0 along a, 5.5 along b and 6.0 along c). With the transitions between bands, the lowest plasmon lies at 8.16 eV, where the mean ε₁ rises through zero and ε₂, with the free electrons' part, is 1.6.", "The mean ε₂ of the transitions between bands is already over 1 at 0.3 eV, the lowest energy that is looked at, so no onset is given. A clear window, in which it stays under 1 just above the plasmon, is looked for only where the plasmon lies under 5 eV.", "The absorption of a small sphere of it in water has no strong, clear peak between 0.5 and 5 eV, but rises to 63 μm² per μm³ by 5 eV. The sphere's plasmon needs ε₁ near −3.5 and a small ε₂.", "The remaining notes are on the crystal's structure and ground state.", "Another structure of this formula, one from our own calculations in space group Pmmm, lies 87 meV per atom below the crystal."]}, "run_times": {"this_property": ["r²SCAN single point with independent-particle optics (6 atoms, 480 k-points, 240-point k-mesh for the optics, 117 bands, k·p interpolation between the k-points): 64 s on 4 vCPUs (Intel Xeon)."]}}